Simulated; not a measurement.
{"formula": "Sn(OH)Cl", "space_group": "C2/m", "property": "spin–orbit splittings at the band edges", "method": {"name": "r²SCAN with spin–orbit coupling", "program": "dft", "known_error": "In our tests on 11 semiconductors with no atom heavier than tellurium, r²SCAN's split-off energies were typically 5% under the measured ones (in Carrier and Wei, arXiv:cond-mat/0403409), while its gaps are usually too narrow, and its spin splittings have had only one test against measurement (Sakano et al., arXiv:1205.3005)."}, "notes": ["The bands, and so the gap, were made self-consistent with spin–orbit coupling, with no atom moved.", "The crystal has an inversion, which with time reversal keeps every level twofold, so no band's spins are split.", "Coordinates of k are in the reciprocal axes of the conventional cell.", "The remaining notes are on the crystal's structure and ground state.", "The gap in r²SCAN+rVV10 is typically 20 to 30% too narrow, by our tests."], "values": {"r²SCAN_gap_without_the_coupling_eV": 2.79, "r²SCAN_gap_with_the_coupling_eV": 2.76, "valence_top_at": "near k = (1, 0, −0.33)", "conduction_bottom_at": "near k = (0.88, 0, −0.6)", "valence_spin_splitting_meV": 0, "valence_spin_splitting_coefficient_α_eV_Å": 0, "conduction_spin_splitting_meV": 0, "conduction_spin_splitting_coefficient_α_eV_Å": 0}, "structure": {"cell": {"a": 10.932, "b": 3.823, "c": 7.423, "beta": 118.23}, "sites": [["Sn", "4i", 0.1576, 0, 0.2552], ["O", "4i", 0.2029, 0, 0.5774], ["H", "4i", 0.1243, 0, 0.6045], ["Cl", "4i", 0.4556, 0, 0.2316]], "relaxed_in": "r²SCAN+rVV10", "starting_structure": "a calculated one, made by putting other elements into a structure from the Materials Project or the Crystallography Open Database and relaxing it with the learned potential PET-OMat"}, "ground_state": {"method": "r²SCAN+rVV10", "program": "dft", "energy_above_hull_meV_per_atom": 23, "magnetic_order": "none"}, "notes_on_the_results": {"notes": ["Without the coupling, neither edge is a threefold level that lies clear of the other bands, so no split-off energy is given."]}, "run_times": {"this_property": ["r²SCAN single point, 2 runs (8 atoms): 6 s (72 k-points) and 13 s (288 k-points) on 4 vCPUs (Intel Xeon).", "r²SCAN single point with band energies, 2 runs (8 atoms, 72 k-points): 7 s (bands at 21 k-points) and 20 s (bands at 150 k-points) on 4 vCPUs (Intel Xeon).", "r²SCAN+SOC single point with band energies (8 atoms, 72 k-points, with a search for the band edges over many further k-points): 8 s on 16 vCPUs (Intel Xeon).", "Together these used 5.2 vCPU-minutes."]}}